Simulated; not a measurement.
{"formula": "Cu2CdGeTe2S2", "space_group": "C2", "property": "relaxed structure and formation energy", "method": {"name": "r²SCAN", "program": "dft", "known_error": "On compounds other than oxides and halides in our tests, it missed measured formation enthalpies by 0.06 eV per atom and volumes by 1.6% on average. Its competing phases and elements may have used one too. Put on one zero, their energies agreed within 0.13 meV per atom in nine of ten, but about one magnetic run in fifty ended in another state."}, "notes": ["A learned potential took the relaxation's first steps, and DFT finished it. No distortion of lower symmetry was looked for, except any that an order of spins or orbitals brings, so the crystal may be unstable against one.", "The values with spin–orbit coupling rest on a further run, with no atom moved. All the others leave it out.", "The hull is built from a list of measured and predicted phases of these elements, in the same method. Most of those were relaxed by a learned potential and then loosely by DFT, which in a few left the potential's cell as it was.", "In our tests the cohesive energies of 22 transition metals missed by 0.4 eV per atom on average, and a compound carries its elements' errors in proportion.", "The formation energy is relative to fcc Cu, hcp Cd, diamond Ge, trigonal Te and orthorhombic S₈.", "Our list of phases has no other structure of this formula, so none was compared.", "r²SCAN puts Cu's and Ag's filled d levels too high, so such a compound's gap is typically 0.6 to 1.1 eV too narrow, and can close."], "caution": "Some of these results are doubtful; see the notes after them.", "values": {"formation_energy_eV_per_atom": -0.345, "energy_above_hull_meV_per_atom": 41, "cohesive_energy_eV_per_atom": 3.24, "band_gap_eV": 0.41, "gap_is_direct": true, "least_direct_gap_eV": 0.41, "density_g_per_cm3": 5.48, "volume_Å3_per_atom": 23.9, "magnetic_order": "none", "formation_energy_with_spin_orbit_eV_per_atom": -0.341, "band_gap_with_spin_orbit_eV": 0.36, "least_direct_gap_with_spin_orbit_eV": 0.36, "dimensions_of_bonding": 3, "is_polar": true, "nearest_neighbours_Å": {"Cu–S": 2.29, "Ge–S": 2.3, "Cd–S": 2.58, "Cu–Te": 2.59}, "neighbours": {"Cu": "2 S at 2.29 and 2.30 Å (120° apart) and 2 Te at 2.59 and 2.61 Å [CuS₂Te₂, with angles of 94 to 120°]", "Cd": "2 S at 2.58 Å and 2 Te at 2.82 Å [CdS₂Te₂ tetrahedron, angles 103 to 115°]", "Ge": "2 S at 2.30 Å (118° apart) and 2 Te at 2.61 Å [GeS₂Te₂ tetrahedron, angles 102 to 118°]", "Te": "2 Cu at 2.59 and 2.61 Å, 1 Ge at 2.61 Å and 1 Cd at 2.82 Å", "S": "2 Cu at 2.29 and 2.30 Å, 1 Ge at 2.30 Å and 1 Cd at 2.58 Å"}, "shortest_distances_of_other_pairs_Å": {"Cu–Cu": 3.71, "Cu–Ge": 3.79, "Cd–Ge": 3.88, "Cu–Cd": 3.89}, "lowest_mixture_of_other_formulas": [{"formula": "Cu5Ge2S7", "space_group": "C2", "share_of_atoms": 0.5, "formation_energy_eV_per_atom": -0.427, "structure_is_by_analogy": true}, {"formula": "CdTe", "space_group": "F-43m", "share_of_atoms": 0.25, "formation_energy_eV_per_atom": -0.568, "structure_is_from": "the Materials Project"}, {"formula": "Cu5Ge2Te7", "space_group": "C2", "share_of_atoms": 0.2, "formation_energy_eV_per_atom": -0.136, "structure_is_by_analogy": true}, {"formula": "GeTe", "space_group": "R-3m", "share_of_atoms": 0.05, "formation_energy_eV_per_atom": -0.066, "structure_is_from": "Alexandria"}], "energy_above_that_mixture_meV_per_atom": 41}, "structure": {"cell": {"a": 12.505, "b": 5.831, "c": 5.839, "beta": 116.08}, "sites": [["Cu", "4c", 0.2502, 0, 0.3031], ["Cd", "2a", 0, 0.479, 0], ["Ge", "2b", 0, 0.0397, 0.5], ["Te", "4c", 0.142, 0.7794, 0.8721], ["S", "4c", 0.1306, 0.2427, 0.3984]], "relaxed_in": "r²SCAN", "before_relaxation": {"source": "a calculated one from the Open Quantum Materials Database", "space_group": "C2", "cell": {"a": 12.605, "b": 5.866, "c": 5.894, "beta": 116.26}, "sites": [["Cu", "4c", 0.2494, 0, 0.3004], ["Cd", "2a", 0, 0.4767, 0], ["Ge", "2b", 0, 0.0386, 0.5], ["Te", "4c", 0.1429, 0.7772, 0.8744], ["S", "4c", 0.1318, 0.243, 0.3999]]}}, "notes_on_the_results": {"notes": ["With a gap as narrow as this crystal's, r²SCAN can put the wrong valley lowest, as it does in Ge.", "Through its 2 Te and 2 S, Cu shares corners with 4 Cu (Cu–S/Te–Cu 108 to 123°), 4 Cd and 4 Ge. Through its 2 Te and 2 S, Cd shares corners with 8 Cu and 4 Ge. Through its 2 Te and 2 S, Ge shares corners with 8 Cu and 4 Cd.", "No moments survive from a start with parallel spins.", "The band gap is direct, at Γ.", "Spin–orbit coupling changes the gap by at most a third, and on average narrows the direct gaps by under a third of the least one, so the bands are taken not to be inverted by it."]}, "run_times": {"relaxation_and_ground_state": ["The learned potential PET-MAD, first guess at the structure, which DFT may not use (8 atoms): 7 s on 4 vCPUs (AMD EPYC).", "r²SCAN single point, 4 runs (8 atoms): from 11 s (60 k-points) to 27 s (256 k-points) on 4 vCPUs (AMD EPYC), summing to 77 s.", "r²SCAN relaxation (8 atoms, 96 k-points, 6 steps): 13 s on 16 vCPUs (AMD EPYC).", "r²SCAN single point with band energies (8 atoms, 128 k-points, bands at 172 k-points): 17 s on 16 vCPUs (AMD EPYC).", "r²SCAN single point with band energies (8 atoms, 128 k-points, bands at 5 k-points): 19 s on 4 vCPUs (AMD EPYC).", "r²SCAN+SOC single point with band energies, 2 runs (8 atoms, 60 k-points): 15 s (bands at 11 k-points) and 20 s (with a search for the band edges over many further k-points) on 16 vCPUs (AMD EPYC).", "Together these used 24 vCPU-minutes."]}}